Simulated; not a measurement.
{"formula": "Zr6CO", "space_group": "P-31c", "property": "electric field gradients and quadrupole couplings", "method": {"name": "r²SCAN", "program": "dft", "known_error": "In our tests on 74 crystals, 83 quadrupole couplings of various elements lay typically 10% from the measured ones, and within 25% four times in five, though small ones can be far off."}, "notes": ["The gradients are for atoms at rest. Vzz is the tensor's principal value of largest size. A coupling is the size of eQVzz/h, for the isotope's tabulated quadrupole moment Q (Stone, IAEA, INDC(NDS)-0833, 2021)."], "caution": "Some of these results are doubtful; see the notes after them.", "structure": {"cell": {"a": 5.696, "c": 10.587}, "sites": [["Zr", "12i", 0.0146, 0.3362, 0.1242], ["C", "2c", "1/3", "2/3", 0.25], ["O", "2b", 0, 0, 0]], "relaxed_in": "r²SCAN", "starting_structure": "a calculated one from the Alexandria database"}, "values": {"sites": {"Zr": {"Vzz_1e21_V_per_m2": -10.1, "asymmetry": 0.28, "isotope": "91Zr", "quadrupole_coupling_size_MHz": 43.0, "highest_NQR_line_MHz": 12.7}, "C": {"Vzz_1e21_V_per_m2": -0.25, "asymmetry": 0.0}, "O": {"Vzz_1e21_V_per_m2": -0.06, "asymmetry": 0.0, "Vzz_axis": "along c", "isotope": "17O", "quadrupole_coupling_size_MHz": 0.037, "highest_NQR_line_MHz": 0.011}}}, "ground_state": {"method": "r²SCAN", "program": "dft", "energy_above_hull_meV_per_atom": 40, "magnetic_order": "none"}, "notes_on_the_results": {"notes": ["By Löwdin's projections, O's p orbital along the axis of Vzz holds 1.65 electrons, and the two across it 1.65 each on average. These counts move charge from anions to cations, so they compare only between sites with like neighbours, and to about 0.03 electron. In our tests an imbalance of under 0.2 electron followed the gradient poorly.", "At Zr and C, a coarser mesh of k-points may change the gradient by up to a quarter, or by 0.04 × 10²¹ V/m² where it is small."]}, "run_times": {"this_property": ["r²SCAN single point with electric field gradients, 2 runs (16 atoms): 12 s (405 k-points) and 14 s (726 k-points) on 16 vCPUs (AMD EPYC).", "r²SCAN single point (16 atoms, 405 k-points): 13 s on 16 vCPUs (AMD EPYC).", "Together these used 10 vCPU-minutes."]}}